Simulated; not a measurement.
{"formula": "Rb2Pd3Se4", "space_group": "Fddd", "property": "point defect", "of": {"defect": "Ba on Rb's site"}, "method": {"name": "r²SCAN+rVV10 supercell at one k-point, searched from several starting structures in PBEsol, corrected for its size, and set against HSE06's band edges", "program": "VASP 6.6.1, with our DFT code for the band edges and the permittivity, and pydefect 0.10.1 for the correction"}, "notes": ["Charges from +1 to −1 were calculated, in a supercell of 54 atoms whose images lie 11.0 Å apart. There, at one mean-value k-point, away from Γ, VASP relaxed ten defect structures with PBEsol, and then, with r²SCAN+rVV10, the best at each charge that the defect held. A relaxation stops, often at its first step in the second functional, once it is predicted to gain under 4 meV more in the first or 8 meV in the second, and that gain is counted. One that runs out of steps may have up to 50 meV left. The size correction (after Kumagai and Oba) uses a static permittivity of 8.7 to 10.7 by axis.", "Only the nearest neighbours are listed, so longer bonds may be left out."], "caution": "Some of these results are doubtful; see the notes after them.", "values": {"host_band_gap_eV": 1.63, "stable_charges": [1, 0], "further_charges_may_be_stable": true, "transition_levels": [{"charges": "+1/0", "above_valence_band_eV": null, "below_conduction_band_eV": null}], "formation_energy_with_fermi_level_at_valence_band_top_eV": {"+1": -0.18, "0": null}, "formation_energy_with_fermi_level_in_mid_gap_eV": 0.64, "growth_for_these_energies": {"favours_the_defect": "most", "chemical_potentials_from_elements_at_0_K_eV": {"Ba": -4.08, "Rb": -2.13}, "in_equilibrium_with": ["solid Pd₁₇Se₁₅ from the Materials Project", "solid BaSe from the Materials Project", "solid Pd₇Se₄ from the Materials Project"]}, "unpaired_electrons": {"+1": 0, "0": 1}}, "structure": {"origin_choice": 2, "cell": {"a": 6.36, "b": 11.051, "c": 26.861}, "sites": [["Rb", "16g", 0.125, 0.125, 0.5502], ["Pd", "8a", 0.125, 0.125, 0.125], ["Pd", "16g", 0.125, 0.125, 0.3746], ["Se", "32h", 0.1217, 0.2914, 0.0637]], "relaxed_in": "r²SCAN+rVV10", "starting_structure": "a calculated one from the Materials Project"}, "ground_state": {"method": "r²SCAN+rVV10", "program": "our DFT code", "energy_above_hull_meV_per_atom": 0, "magnetic_order": "none"}, "notes_on_the_results": {"notes": ["Aligned by the mean electrostatic potential, HSE06's valence-band top lies 0.32 eV below r²SCAN+rVV10's, and its conduction-band bottom 0.27 eV above r²SCAN+rVV10's, whose gap is 1.04 eV with the supercell's settings. Unless it is said below, a deep level stays put while those edges move, so its depth changes by that edge's shift.", "It isn't known whether the defect can turn negative.", "At a charge of +1, it has 8 Se at 3.48 to 3.69 Å, 6 Pd at 3.70 Å and 3 Rb at 4.15 to 4.27 Å, where Rb had 8 Se at 3.56 to 3.71 Å, 6 Pd at 3.77 Å and 3 Rb at 4.02 to 4.17 Å. At a charge of 0 the defect has the localised electron. 36% of its orbital is on one Pd, with 34% in all on four Se nearby. The Pd's 4 bonds to Se, of 2.46 Å, lengthen by 0.16 Å.", "The following capture's numbers are only for information, and aren't settled, since the energy of one of its two charges isn't. At a charge of 0 the defect can capture a hole from the valence-band top, which frees 1.41 eV. The atoms then move, by 3.2 amu^½ Å in mass-weighted distance, and give 0.56 eV to phonons, so the emission peaks at 0.85 eV. Of that relaxation, 0.05 eV is the correction for the cell's size, mostly for the ions' polarisation beyond it. The motion and its forces are only those within the cell. By the forces that set off that motion, the phonons' mean energy is 21 meV, and so the Huang–Rhys factor is 27. That makes the band 0.25 eV wide at half its height in the cold, and 0.41 eV at 300 K. The two states' parabolas cross 0.32 eV up, which is the classical barrier to capture without light. Any error in HSE06's gap passes into these energies.", "At a charge of −1 the extra electrons spread widely from each of the search's usual starting structures that settled in PBEsol, whose conduction band lies too low. So four distorted starting structures were relaxed again at a k-point where that band lies 0.23 eV higher. None gave a settled structure with those electrons localised in the gap. A DX centre isn't ruled out.", "At a charge of 0 the electron is loosely trapped. In our tests such ones came out up to 1.1 eV deeper than in HSE06, so that charge's energy and levels aren't settled.", "These numbers aren't settled, and are only for information. With the Fermi level at the valence-band top, the formation energy came out at 1.23 eV at a charge of 0. A localised carrier's energy is from an orbital of the distorted cell without it, and moves with its band edge from r²SCAN to HSE06. Counted from the valence-band top, the runs put the level (+1/0) at 1.41 eV.", "With the Fermi level less than 0.18 eV above the valence-band top its energy is below zero, so it would form until it had pushed the Fermi level back.", "The remaining notes are on the crystal's structure and ground state.", "At its size, the gap in r²SCAN+rVV10 is typically 20 to 40% too narrow, by our tests, and can be under half the real one."], "on_the_method": {"known_error": "Twenty donors' levels were 0.15 eV from measured ones on average, but the seven deeper than 0.1 eV were 0.4 off and the worst 1.4; formation energies were 0.5 eV off for Schottky and Frenkel pairs, nearly all in halides, and a like calculation of neutral oxygen vacancies was 0.8 eV off."}}, "run_times": {"this_property": ["Our DFT code, r²SCAN single point, 2 runs (18 atoms): 17 s (20 k-points) and 32 s (96 k-points) on 4 vCPUs (AMD EPYC).", "Our DFT code, r²SCAN single point with band energies, 3 runs (18 atoms, 20 k-points): from 12 s (bands at 34 k-points) to 15 s (bands at 43 k-points) on 16 vCPUs (AMD EPYC), summing to 40 s.", "Our DFT code, HSE06 single point with band energies (18 atoms, 50 k-points, bands at 4 k-points): 5.9 min on 32 vCPUs (AMD EPYC).", "Our DFT code, r²SCAN single point with band energies (18 atoms, 75 k-points, bands at 4 k-points): 14 s on 4 vCPUs (AMD EPYC).", "Our DFT code, r²SCAN DFPT Γ-point phonons, permittivity and Born charges with their ground state (18 atoms, 75 k-points, further k-points of its own for the field's response): 2.0 min on 16 vCPUs (AMD EPYC).", "pydefect, finite-size charge corrections, 12 runs: 1 to 3 s each on 4 vCPUs, summing to 24 s.", "Its runs, timed or not, include those on the perfect crystal, and any on an element, but not those behind its hull of competing phases."]}}